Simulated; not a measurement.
{"formula": "Sr2Au5Ge3", "space_group": "Ibam", "property": "orbital make-up of the electronic states", "method": {"name": "r²SCAN, with Löwdin's projections of the states", "program": "our DFT code", "known_error": "In our tests on 61 crystals, our DFT code and VASP agreed within 0.05 eV on a centre and 1 point on a share nine times in ten, but another choice of orbitals often changes a share by 10 to 60% of itself, and typically moves a centre by 0.1 eV, or by 0.3 for an early metal's d and 0.7 for a metal's p."}, "notes": ["Our DFT code projects the states on free atoms' orbitals, made orthogonal by Löwdin's method, and our own script averages over energy, so counts and shares are approximate.", "A shell's centre is the mean energy of the middle 80% of its filled states, over all its element's atoms, and its marks are the means around their 10% and 90% points. Its count includes its share of the bonds, so a formally empty shell has one too.", "Energies are from the Fermi level, and states are counted down to −12 eV, or −17 for Ge 4s and Ge 4p. A shell may have gaps between its marks, so its centre is a mean and needn't be a level. Weight in a distant band can pull a mark far out, and the centre too.", "Densities of states are of both spins, and are converged to about 5%, except beside narrow peaks and in dips. Those at the Fermi level are averaged over about 0.1 eV, so beside a steep edge they take in its tail.", "The rest of the states lies in shells that aren't named, such as most elements' outer s, or in no orbital, as between the atoms. Most metals' empty p shells aren't projected on, so their neighbours' counts and shares take in part of that weight.", "The empty d shell of Sr is projected on for the shares, and not for the counts.", "The d shell of Sr is wide enough to take in part of the neighbours' states, so its weight at the Fermi level can be too high.", "These states are calculated without spin–orbit coupling, which would split Au 5d."], "values": {"filled_shells": {"Au 5d": {"electrons_per_atom": 9.7, "centre_eV": -4.88, "lower_mark_eV": -6.1, "upper_mark_eV": -3.2}, "Ge 4s": {"electrons_per_atom": 1.7, "centre_eV": -8.66, "lower_mark_eV": -10.6, "upper_mark_eV": -2.2}, "Ge 4p": {"electrons_per_atom": 3.3, "centre_eV": -3.3, "lower_mark_eV": -6.4, "upper_mark_eV": -0.4}}, "states_at_the_fermi_level_per_eV_per_atom": 0.34, "mean_states_per_eV_per_atom_in_ranges_from_the_fermi_level": {"−1.5 to 0 eV": 0.4, "−0.3 to 0 eV": 0.4, "0 to 0.3 eV": 0.38, "0 to 1.5 eV": 0.33}, "shares_at_the_fermi_level_percent": {"Ge 4p": 42, "Sr 4d": 22, "Au 5d": 15, "Ge 4s": 4, "the rest": 17}, "states_at_the_fermi_level_per_eV_per_atom_of_its_element": {"Sr 4d": 0.37, "Au 5d": 0.1, "Ge 4s": 0.046, "Ge 4p": 0.48}}, "structure": {"cell": {"a": 10.572, "b": 12.826, "c": 6.431}, "sites": [["Sr", "8j", 0.2485, 0.1283, 0], ["Au", "4a", 0, 0, 0.25], ["Au", "8g", 0, 0.2416, 0.25], ["Au", "8j", 0.134, 0.387, 0], ["Ge", "4b", 0.5, 0, 0.25], ["Ge", "8j", 0.129, 0.8759, 0]], "relaxed_in": "r²SCAN", "starting_structure": "a calculated one from the Alexandria database"}, "ground_state": {"method": "r²SCAN", "program": "our DFT code", "energy_above_hull_meV_per_atom": 13, "magnetic_order": "none"}, "notes_on_the_results": {"notes": ["Within 1.5 eV of the Fermi level the density of states, per eV and atom and averaged over about 0.1 eV, is highest (0.46) at −0.70 eV. Within 1.5 eV of the Fermi level it is lowest (0.26) at +1.35 eV."]}, "run_times": {"this_property": ["Our DFT code, r²SCAN single point with density of states, 2 runs (20 atoms, 7×7×7 k-mesh, 12×12×12 k-mesh for the density of states): 4.9 min each on 16 vCPUs (Intel Xeon).", "Of these, the runs added for the analysis of the shells (methods run: r²SCAN) used 79 vCPU-minutes.", "Of these, the runs added for the analysis of the Fermi level (methods run: r²SCAN) used 79 vCPU-minutes.", "A calculation may also rest on runs that weren't added for it."]}}